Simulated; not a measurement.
{"molecule": "ScCl2(SH)", "what": "How dichloro(sulfanyl)scandium ionises, takes up an electron and breaks into ions, in the gas", "formula": "HCl2SSc", "ligands": {"SH": "sulfanyl"}, "about": "Each species is calculated as one molecule in vacuum, in its lowest form found. Molecules are chosen to fill series, and some have never been made.", "series": ["The ions of MCl2(SH), in the gas", "The ions of ScCl2X, in the gas", "The ions of ScCl₃₋ₙ(SH)ₙ, in the gas", "Ions by the loss of Cl from MCl2(SH), in the gas", "Ions by the loss of Cl from ScCl2X, in the gas", "Ions by the loss of SH from MCl2(SH), in the gas", "Ions by the loss of X from ScCl2X, in the gas"], "method": {"program": "PySCF 2.15.1, with density fitting. Our own code converges most of its orbitals, by direct minimisation, moves the atoms, and does some of its sums in a faster order.", "structures": "Relaxed in ωB97X-D3(BJ) and def2-TZVP (def2-SVP on C and H past 12 atoms), with core potentials beyond Kr, and with diffuse s and p functions for an anion. Differences of its forces gave the harmonic vibrations. Hirshfeld's charges and spins rest on spherical, spin-restricted Hartree–Fock atoms in their ground configurations, with fractional fillings.", "search": "A neutral's shapes, conformers and spins were searched with the learned potential OrbMol-v2, and then with DFT. Each ion was relaxed in its likely spins, first in def2-SVP, from the neutral's structure, from forms that the potential proposed and, with up to 8 atoms, from stretched and bent ones. It's the lowest form that any start reached, even if its bonds changed. Other isomers weren't searched for, and may lie lower.", "energies": "Differences of single points on those structures, with all electrons and scalar relativity (X2C), in x2c-TZVPPall with diffuse s, p and d functions (on H, x2c-TZVPall with a diffuse s). Each electronic state is the lowest found in ωB97X-D3(BJ), and the other methods start from it. Open shells are unrestricted, and so is a singlet where that was found to lower it. The main method is ωB97M-V, whose VV10 term is added after convergence, and B2GP-PLYP is a double hybrid. Each species has the spin that is lowest in ωB97M-V, unless all three other functionals put another lower. PBE0, and r²SCAN more so, tend to spread a hole or an extra electron too widely, which makes such ions too stable. An anion counts only if it holds its electron, in ωB97M-V and at its own structure, since the energy of one that doesn't depends on the basis.", "CCSD(T)": "On BHandHLYP's determinant of the same state, in x2c-QZVPPall with diffuse s to f functions (on H, x2c-TZVPPall with diffuse s and p). The empty orbitals are cut to the natural ones with fillings over about 10⁻⁴, and MP2 adds the rest. The valence is correlated, with the outer core of groups 1 to 12 and the filled d shell of groups 13 and 14. It isn't extrapolated to a complete basis.", "shared_terms": "Every method's value includes the same spin–orbit shift, from two-component X2C with Boettger's screening, in a split-valence basis, with 30% exact and 70% non-collinear Slater exchange, whose spin part is scaled where a transition metal's spin would otherwise change. In tests that scaling itself lowered a state by up to 0.14 eV (2% of an ionisation energy), and which states had it isn't recorded. The shift can also miss much of a degenerate level's lowering, which matters most in small radicals of heavy metals. Adiabatic values and thresholds are for 0 K, with the same unscaled zero-point energies. Vertical ones have none. An affinity is positive where the anion lies below the neutral.", "neutrals_whose_search_was_refined_in_PBE0-D3(BJ)_in_dft": ["ScCl2(SH)", "ScCl2", "SH"]}, "checks_against_measurements": ["On 24 measured vertical ionisation energies of transition metals' compounds (d⁰ and d¹⁰ halides and oxides, metallocenes and two carbonyls), ωB97M-V is off by a mean of 0.22 eV (2.3%), which passes the limit of 5% that was set beforehand, as do its trends. It had no case like this one, so this counts as unchecked.", "On 23 measured adiabatic ionisation energies of transition metals' compounds (small oxides, carbonyls, Cp compounds and three monofluorides), ωB97M-V is off by a mean of 0.22 eV (2.9%), which passes the limit of 5% that was set beforehand, as do its trends. It had no case like this one, so this counts as unchecked.", "On 36 measured adiabatic electron affinities of transition metals' compounds (mostly oxides and carbonyls, with only two halides), ωB97M-V is off by a mean of 0.20 eV (9.8%), which passes the limit of 12% that was set beforehand, as do its trends. It had no case like this one, so this counts as unchecked.", "On 14 measured vertical detachment energies (two thirds of them of metal halides' closed-shell anions), ωB97M-V is off by a mean of 0.13 eV (2.7%), but that is too few to judge. It gave no value for 1 more. Its mean signed error is -2.0%, and its largest is 0.22 eV. Its differences between related molecules are 17% off, and 5 of the 5 that are clearly not zero have the right sign. The other methods' mean errors are PBE0-D3(BJ) 11.1% on 14, r²SCAN-D4 15.0% on 14, B2GP-PLYP-D3(BJ) 5.4% on 14, CCSD(T) 1.2% on 14.", "On 16 measured thresholds of dissociative ionisation (of halomethanes, three hydrides and three carbonyls), ωB97M-V is off by a mean of 0.25 eV (2.1%), which passes the limit of 3% that was set beforehand, as do its trends. It had no case like this one, so this counts as unchecked.", "Vertical affinities and the other thresholds have no check of their own."], "check_of_the_search": "120 of these molecules, of up to 25 atoms, were drawn at random and calculated again from other starts, with twice the search. Of 63 main-group ones, 59 kept their ionisation energies and adiabatic affinity within 0.05 eV (about 0.5% of an ionisation energy), and in 1 a value changed by over 0.2 eV or only one search found the ion. Of 57 with a transition metal, 54 kept their ionisation energies and adiabatic affinity within 0.05 eV (about 0.5% of an ionisation energy), and in none a value changed by over 0.2 eV or only one search found the ion.", "check_in_a_second_code": "Psi4 1.11 repeated ωB97M-V's single points for 56 small molecules drawn at random, from its own first guess and with no search for the electronic state. Of 99 adiabatic ionisation energies and affinities, 88 agree within 0.02 eV (about 0.2% of an ionisation energy, or 1% of an affinity), and 9 differ by over 0.1 eV. In 8 of those Psi4's total energies are the higher, as they would be if it stopped in a higher state. The median difference is 0.3 meV. ", "doubts": ["Some of these results are doubtful; see the notes after them."], "ionisation": {"vertical_ionisation_energy": {"eV": {"ωB97M-V": 10.26, "PBE0-D3(BJ)": 10.19, "r²SCAN-D4": 10.17, "B2GP-PLYP-D3(BJ)": 10.21, "CCSD(T)": 10.3}, "agreement": "They agree on its sign, and span 0.13 eV (1% of ωB97M-V's).", "of_which_eV": {"spin–orbit": 0.0}}, "adiabatic_ionisation_energy": {"eV": {"ωB97M-V": 9.62, "PBE0-D3(BJ)": 9.52, "r²SCAN-D4": 9.47, "B2GP-PLYP-D3(BJ)": 9.59, "CCSD(T)": 9.69}, "agreement": "They agree on its sign, and span 0.22 eV (2% of ωB97M-V's).", "of_which_eV": {"zero-point": -0.01, "spin–orbit": 0.0}}, "the_ion's_relaxation_from_the_neutral's_structure_in_ωB97M-V_eV": -0.63, "the_orbital_that_is_emptied_in_ωB97M-V": {"percent_on": {"S 3p": 87, "Sc 3d": 10}, "rms_radius_Å": 1.4, "without_that_electron_it_is_a": "doublet"}}, "attachment": {"vertical_electron_affinity": {"eV": {"ωB97M-V": 1.48, "PBE0-D3(BJ)": 1.48, "r²SCAN-D4": 1.45, "B2GP-PLYP-D3(BJ)": 1.38, "CCSD(T)": 1.4}, "agreement": "They agree on its sign, and span 0.10 eV (7% of ωB97M-V's).", "of_which_eV": {"spin–orbit": 0.0}}, "adiabatic_electron_affinity": {"eV": {"ωB97M-V": 1.78, "PBE0-D3(BJ)": 1.71, "r²SCAN-D4": 1.68, "B2GP-PLYP-D3(BJ)": 1.63, "CCSD(T)": 1.62}, "agreement": "They agree on its sign, and span 0.16 eV (9% of ωB97M-V's).", "of_which_eV": {"zero-point": 0.03, "spin–orbit": 0.0}}, "anion's_vertical_detachment_energy": {"eV": {"ωB97M-V": 2.01, "PBE0-D3(BJ)": 1.96, "r²SCAN-D4": 1.9, "B2GP-PLYP-D3(BJ)": 1.86, "CCSD(T)": 1.88}, "agreement": "They agree on its sign, and span 0.15 eV (7% of ωB97M-V's).", "of_which_eV": {"spin–orbit": 0.0}}, "the_ion's_relaxation_from_the_neutral's_structure_in_ωB97M-V_eV": -0.27, "the_extra_electron's_orbital_in_the_relaxed_anion_in_ωB97M-V": {"percent_on": {"Sc 3d": 59, "Sc 4s": 24, "beyond the free atoms' filled and partly filled shells": 17}, "rms_radius_Å": 1.6, "without_that_electron_it_is_a": "singlet"}}, "breaking": {"a_threshold_is": "The least energy that an electron has to bring, for two parts at rest in their lowest forms. An ion can appear later than that, since no barrier or rate of breaking is calculated, and attachment happens only at the molecule's resonances, which aren't calculated either. A negative threshold means that the step gives out energy. To break a bond into neutrals or an ion pair, an electron usually has to excite the molecule first, which can take several eV more than the energy given. Only the breaks that are listed were calculated, and another, such as one within a ligand or the loss of H2 or HX, may need less.", "breaks": [{"parts": [{"species": "ScCl(SH)", "name": "chloro(sulfanyl)scandium", "spins": {"ScCl(SH)": "doublet", "ScCl(SH)⁺": "singlet", "ScCl(SH)⁻": "singlet"}, "in_ωB97M-V_eV": {"adiabatic ionisation energy": 6.95, "adiabatic electron affinity": 1.48}}, {"species": "Cl", "name": "chlorine atom", "spins": {"Cl": "doublet", "Cl⁺": "triplet", "Cl⁻": "singlet"}, "in_ωB97M-V_eV": {"adiabatic ionisation energy": 12.99, "adiabatic electron affinity": 3.59}}], "thresholds": [{"bond dissociation energy at 0 K": "ScCl2(SH) → ScCl(SH) + Cl", "eV": {"ωB97M-V": 5.12, "PBE0-D3(BJ)": 5.15, "r²SCAN-D4": 5.28, "B2GP-PLYP-D3(BJ)": 5.26, "CCSD(T)": 5.32}, "agreement": "They agree on its sign, and span 0.20 eV (4% of ωB97M-V's).", "of_which_eV": {"zero-point": -0.07, "spin–orbit": -0.04}}, {"dissociative ionisation": "e⁻ + ScCl2(SH) → ScCl(SH)⁺ + Cl + 2 e⁻", "eV": {"ωB97M-V": 12.07, "PBE0-D3(BJ)": 12.0, "r²SCAN-D4": 12.0, "B2GP-PLYP-D3(BJ)": 12.11, "CCSD(T)": 12.17}, "agreement": "They agree on its sign, and span 0.17 eV (1% of ωB97M-V's).", "of_which_eV": {"zero-point": -0.03, "spin–orbit": -0.04}, "dissociation_energy_of_ScCl2(SH)⁺_into_these_in_ωB97M-V_eV": 2.45}, {"dissociative ionisation": "e⁻ + ScCl2(SH) → ScCl(SH) + Cl⁺ + 2 e⁻", "eV": {"ωB97M-V": 18.11, "PBE0-D3(BJ)": 18.12, "r²SCAN-D4": 18.31, "B2GP-PLYP-D3(BJ)": 18.15, "CCSD(T)": 18.22}, "agreement": "They agree on its sign, and span 0.20 eV (1% of ωB97M-V's).", "of_which_eV": {"zero-point": -0.07, "spin–orbit": -0.01}, "dissociation_energy_of_ScCl2(SH)⁺_into_these_in_ωB97M-V_eV": 8.48}, {"dissociative attachment": "e⁻ + ScCl2(SH) → ScCl(SH)⁻ + Cl", "eV": {"ωB97M-V": 3.64, "PBE0-D3(BJ)": 3.8, "r²SCAN-D4": 3.95, "B2GP-PLYP-D3(BJ)": 3.78, "CCSD(T)": 3.71}, "agreement": "They agree on its sign, and span 0.31 eV (9% of ωB97M-V's).", "of_which_eV": {"zero-point": -0.08, "spin–orbit": -0.04}, "dissociation_energy_of_ScCl2(SH)⁻_into_these_in_ωB97M-V_eV": 5.42}, {"dissociative attachment": "e⁻ + ScCl2(SH) → ScCl(SH) + Cl⁻", "eV": {"ωB97M-V": 1.53, "PBE0-D3(BJ)": 1.63, "r²SCAN-D4": 1.71, "B2GP-PLYP-D3(BJ)": 1.75, "CCSD(T)": 1.8}, "agreement": "They agree on its sign, and span 0.27 eV (18% of ωB97M-V's).", "of_which_eV": {"zero-point": -0.07, "spin–orbit": 0.0}, "dissociation_energy_of_ScCl2(SH)⁻_into_these_in_ωB97M-V_eV": 3.31}, {"ion pair": "e⁻ + ScCl2(SH) → ScCl(SH)⁺ + Cl⁻ + e⁻", "eV": {"ωB97M-V": 8.48, "PBE0-D3(BJ)": 8.48, "r²SCAN-D4": 8.43, "B2GP-PLYP-D3(BJ)": 8.6, "CCSD(T)": 8.65}, "agreement": "They agree on its sign, and span 0.22 eV (3% of ωB97M-V's).", "of_which_eV": {"zero-point": -0.03, "spin–orbit": 0.0}}]}, {"parts": [{"species": "ScCl2", "name": "scandium dichloride", "spins": {"ScCl2": "doublet", "ScCl2⁺": "singlet", "ScCl2⁻": "singlet"}, "in_ωB97M-V_eV": {"adiabatic ionisation energy": 7.17, "adiabatic electron affinity": 1.57}}, {"species": "SH", "name": "sulfanyl radical", "spins": {"SH": "doublet", "SH⁺": "triplet", "SH⁻": "singlet"}, "in_ωB97M-V_eV": {"adiabatic ionisation energy": 10.39, "adiabatic electron affinity": 2.27}}], "thresholds": [{"bond dissociation energy at 0 K": "ScCl2(SH) → ScCl2 + SH", "eV": {"ωB97M-V": 3.87, "PBE0-D3(BJ)": 4.0, "r²SCAN-D4": 4.02, "B2GP-PLYP-D3(BJ)": 4.1, "CCSD(T)": 4.24}, "agreement": "They agree on its sign, and span 0.37 eV (10% of ωB97M-V's).", "of_which_eV": {"zero-point": -0.09, "spin–orbit": -0.03}}, {"dissociative ionisation": "e⁻ + ScCl2(SH) → ScCl2⁺ + SH + 2 e⁻", "eV": {"ωB97M-V": 11.04, "PBE0-D3(BJ)": 11.01, "r²SCAN-D4": 10.96, "B2GP-PLYP-D3(BJ)": 11.12, "CCSD(T)": 11.16}, "agreement": "They agree on its sign, and span 0.20 eV (2% of ωB97M-V's).", "of_which_eV": {"zero-point": -0.07, "spin–orbit": -0.03}, "dissociation_energy_of_ScCl2(SH)⁺_into_these_in_ωB97M-V_eV": 1.42}, {"dissociative ionisation": "e⁻ + ScCl2(SH) → ScCl2 + SH⁺ + 2 e⁻", "eV": {"ωB97M-V": 14.26, "PBE0-D3(BJ)": 14.35, "r²SCAN-D4": 14.4, "B2GP-PLYP-D3(BJ)": 14.39, "CCSD(T)": 14.59}, "agreement": "They agree on its sign, and span 0.33 eV (2% of ωB97M-V's).", "of_which_eV": {"zero-point": -0.1, "spin–orbit": 0.0}, "dissociation_energy_of_ScCl2(SH)⁺_into_these_in_ωB97M-V_eV": 4.63}, {"dissociative attachment": "e⁻ + ScCl2(SH) → ScCl2⁻ + SH", "eV": {"ωB97M-V": 2.3, "PBE0-D3(BJ)": 2.5, "r²SCAN-D4": 2.58, "B2GP-PLYP-D3(BJ)": 2.48, "CCSD(T)": 2.48}, "agreement": "They agree on its sign, and span 0.28 eV (12% of ωB97M-V's).", "of_which_eV": {"zero-point": -0.1, "spin–orbit": -0.03}, "dissociation_energy_of_ScCl2(SH)⁻_into_these_in_ωB97M-V_eV": 4.08}, {"dissociative attachment": "e⁻ + ScCl2(SH) → ScCl2 + SH⁻", "eV": {"ωB97M-V": 1.6, "PBE0-D3(BJ)": 1.81, "r²SCAN-D4": 1.82, "B2GP-PLYP-D3(BJ)": 1.92, "CCSD(T)": 1.99}, "agreement": "They agree on its sign, and span 0.39 eV (24% of ωB97M-V's).", "of_which_eV": {"zero-point": -0.09, "spin–orbit": 0.0}, "dissociation_energy_of_ScCl2(SH)⁻_into_these_in_ωB97M-V_eV": 3.38}, {"ion pair": "e⁻ + ScCl2(SH) → ScCl2⁺ + SH⁻ + e⁻", "eV": {"ωB97M-V": 8.78, "PBE0-D3(BJ)": 8.82, "r²SCAN-D4": 8.76, "B2GP-PLYP-D3(BJ)": 8.94, "CCSD(T)": 8.91}, "agreement": "They agree on its sign, and span 0.18 eV (2% of ωB97M-V's).", "of_which_eV": {"zero-point": -0.07, "spin–orbit": 0.0}}]}], "notes": ["In ωB97M-V the lowest dissociative ionisation here is e⁻ + ScCl2(SH) → ScCl2⁺ + SH + 2 e⁻, at 11.04 eV. It's the lowest in the other methods too.", "In ωB97M-V the lowest dissociative attachment here is e⁻ + ScCl2(SH) → ScCl(SH) + Cl⁻, at 1.53 eV. It's the lowest in the other methods too."]}, "structures": [{"species": "ScCl2(SH)", "spin": "singlet", "in_ωB97X-D3(BJ)": {"parts": [{"part": "Sc", "count": 1, "Hirshfeld_charge_e": 0.66}, {"part": "Cl", "count": 2, "distances_Å": {"Sc–Cl": 2.277}, "Hirshfeld_charge_e": -0.24}, {"part": "SH", "count": 1, "distances_Å": {"Sc–S": 2.354}, "Hirshfeld_charge_e": -0.17}], "angles_degrees": {"Cl–Sc–Cl": [125], "Cl–Sc–S": [117, 118]}, "zero_point_energy_eV": 0.311, "harmonic_wavenumbers_cm⁻¹": "72 84 90 260 349 427 483 527 2720", "atoms_Å": "Sc 0.000 0.000 0.000; Cl -0.830 1.488 -1.511; Cl 2.077 -0.923 -0.089; S -1.414 -0.622 1.776; H -2.369 0.188 1.284"}}, {"species": "ScCl2(SH)⁺", "spin": "doublet", "⟨S²⟩_in_ωB97M-V": 0.75, "starts_relaxed": {"by the learned potential": 22, "by DFT": 8}, "in_ωB97X-D3(BJ)": {"parts": [{"part": "Sc", "count": 1, "Hirshfeld_charge_e": 0.84, "Hirshfeld_spin": 0.02}, {"part": "Cl", "count": 2, "distances_Å": {"Sc–Cl": 2.207}, "Hirshfeld_charge_e": -0.12, "Hirshfeld_spin": 0.02}, {"part": "SH", "count": 1, "distances_Å": {"Sc–S": 2.612}, "Hirshfeld_charge_e": 0.4, "Hirshfeld_spin": 0.94}], "angles_degrees": {"Cl–Sc–Cl": [119], "Cl–Sc–S": [97, 99]}, "zero_point_energy_eV": 0.299, "harmonic_wavenumbers_cm⁻¹": "30 69 92 150 289 461 508 528 2692", "atoms_Å": "Sc 0.000 0.000 0.000; Cl -0.939 1.799 -0.866; Cl 1.891 0.195 1.123; S -1.571 -0.330 2.061; H -1.250 0.904 2.506"}}, {"species": "ScCl2(SH)⁻", "spin": "doublet", "⟨S²⟩_in_ωB97M-V": 0.75, "starts_relaxed": {"by the learned potential": 22, "by DFT": 7}, "in_ωB97X-D3(BJ)": {"parts": [{"part": "Sc", "count": 1, "Hirshfeld_charge_e": 0.17, "Hirshfeld_spin": 0.95}, {"part": "Cl", "count": 2, "distances_Å": {"Sc–Cl": 2.398}, "Hirshfeld_charge_e": -0.4, "Hirshfeld_spin": 0.02}, {"part": "SH", "count": 1, "distances_Å": {"Sc–S": 2.492}, "Hirshfeld_charge_e": -0.38, "Hirshfeld_spin": 0.02}], "angles_degrees": {"Cl–Sc–Cl": [124], "Cl–Sc–S": [116, 120]}, "zero_point_energy_eV": 0.282, "harmonic_wavenumbers_cm⁻¹": "72 74 78 142 266 355 383 448 2724", "atoms_Å": "Sc 0.000 0.000 0.000; Cl -0.871 1.554 -1.606; Cl 2.232 -0.875 -0.064; S -1.571 -0.695 1.804; H -2.510 0.078 1.234"}}], "notes_on_the_results": {"doubts": ["ωB97M-V is 0.39 eV from CCSD(T) for e⁻ + ScCl2(SH) → ScCl2 + SH⁻ (and over 0.35 eV for 1 more threshold), so the main value is unsure.", "In the reference determinant of CCSD(T), ScCl2⁻ is a mixture of spins (⟨S²⟩ is 0.34, against 0.00 for a pure singlet), which makes CCSD(T) less sure."]}, "run_times": ["ωB97X-D3(BJ) relaxations of a neutral species, with its vibrations, and its single points in four functionals and with spin–orbit coupling, and its ions at that structure, its Hartree–Fock orbitals and its dipole in small fields, in PySCF, 5 runs (1 to 5 atoms): 20 to 772 s each on 4 vCPUs (AMD EPYC).", "CCSD(T) in a quadruple-zeta basis, in PySCF, 12 runs (3 to 5 atoms): 45 to 785 s each on 8 vCPUs (AMD EPYC, Intel Xeon).", "search over the ions' shapes, conformers and spins, with the learned potential OrbMol-v2, 3 runs (3 to 5 atoms): 19 to 25 s each on 4 vCPUs (AMD EPYC).", "ωB97X-D3(BJ) relaxations of a cation, with its vibrations, and its single points in four functionals and with spin–orbit coupling, in PySCF, 5 runs (1 to 5 atoms): 14 to 792 s each on 4 vCPUs (AMD EPYC).", "ωB97X-D3(BJ) relaxations of an anion, with its vibrations, and its single points in four functionals and with spin–orbit coupling, in PySCF, 5 runs (1 to 5 atoms): 13 to 697 s each on 4 vCPUs (AMD EPYC).", "search over shapes, conformers and spins, with the learned potential OrbMol-v2 (4 atoms): 17 s on 4 vCPUs (Intel Xeon).", "CCSD(T) in a quadruple-zeta basis, in PySCF, 6 runs (1 to 2 atoms): 6 to 18 s each on 4 vCPUs (AMD EPYC)."]}